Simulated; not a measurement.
{"formula": "C16H18", "space_group": "C2/c", "property": "relaxed structure and formation energy", "method": {"name": "r²SCAN+rVV10", "program": "dft", "known_error": "On molecular and organic crystals with hydrogen in our tests, none with a Hubbard U, it put 14 formation energies 0.1 eV per atom below their measured enthalpies, and made volumes 5% too small, on average. Its competing phases and elements may have used any of our builds. Put on one zero, their energies agreed within 0.13 meV per atom in nine of ten, but about one magnetic run in fifty ended in another state."}, "notes": ["A learned potential took the relaxation's first steps, and DFT finished it. No distortion of lower symmetry was looked for, except any that an order of spins or orbitals brings, so the crystal may be unstable against one.", "The hull is built from a list of measured and predicted phases of these elements, in the same method. Most of those were relaxed by a learned potential and then loosely by DFT, which in a few left the potential's cell as it was.", "The formation energy leaves out zero-point energy, which matters with so much hydrogen.", "The cohesive energy is relative to free atoms, and not to free molecules.", "An organic compound can lie far above the hull and still keep, since its bonds change only over high barriers.", "The groups are judged by their atoms' distances, and leave out bonds to metals.", "A label such as C1 counts that element's sites, in the structure's order.", "The formation energy is relative to graphite and H₂ molecules.", "Our list of phases has no other structure of this formula, so none was compared.", "In a crystal of molecules, the gap in r²SCAN+rVV10 was typically 35 to 45% narrower than by G₀W₀ in our tests."], "values": {"formation_energy_eV_per_atom": -0.051, "energy_above_hull_meV_per_atom": 120, "cohesive_energy_eV_per_atom": 4.92, "band_gap_eV": 4.31, "gap_is_direct": false, "least_direct_gap_eV": 4.35, "density_g_per_cm3": 1.29, "volume_Å3_per_atom": 7.94, "magnetic_order": "none", "covalent_groups_of_non_metals_per_formula_unit": {"C16H18": 1}, "dimensions_of_bonding": 0, "is_polar": false, "nearest_neighbours_Å": {"C–H": 1.09, "C–C": 1.39}, "neighbours": {"C1": "1 H at 1.09 Å and 2 C at 1.39 Å (C–C–C 117°)", "C2 and C3": "1 H at 1.09 Å and 3 C at 1.51 to 1.56 Å", "C4, C7 and C8": "2 H at 1.09 Å (108 to 110° apart) and 2 C at 1.54 to 1.56 Å (C–C–C 94 to 103°)", "C5 and C6": "3 C at 1.39 to 1.51 Å", "H1, H2, H3, H4, H5, H6, H7, H8 and H9": "1 C at 1.09 Å"}, "lowest_mixture_of_other_formulas": [{"formula": "CH4", "space_group": "I-43m", "share_of_atoms": 0.662, "formation_energy_eV_per_atom": -0.258, "structure_is_from": "the Materials Project"}, {"formula": "C", "share_of_atoms": 0.338}], "energy_above_that_mixture_meV_per_atom": 120}, "measured": ["Measured at 123 K: a = 10.504 Å, b = 5.587 Å, c = 19.400 Å and β = 92.56° (Organometallics, 2001; COD 4077183). The relaxed volume is 5.1% smaller. In the measured cell, the relaxed fractional coordinates put every atom but H within 0.08 Å of its measured place, and every H within 0.18 Å. A measured place of H is often rough, above all where it was found with X-rays, which hardly see H and put it too near the atom that it is bonded to.", "Measured: volume 8.36 Å³/atom (123 K, diffraction)."], "structure": {"cell": {"a": 10.279, "b": 5.471, "c": 19.202, "beta": 91.58}, "sites": [["C", "8f", 0.111, 0.249, 0.4998], ["C", "8f", 0.1351, 0.0181, 0.8859], ["C", "8f", 0.1447, 0.4837, 0.1138], ["C", "8f", 0.1663, 0.1435, 0.3217], ["C", "8f", 0.1796, 0.1233, 0.4497], ["C", "8f", 0.1838, 0.3757, 0.5501], ["C", "8f", 0.1826, 0.3554, 0.6781], ["C", "8f", 0.2455, 0.2089, 0.8819], ["H", "8f", 0.0054, 0.2483, 0.4997], ["H", "8f", 0.0356, 0.0861, 0.8862], ["H", "8f", 0.0448, 0.4174, 0.1132], ["H", "8f", 0.1253, 0.0609, 0.2741], ["H", "8f", 0.1253, 0.3266, 0.3262], ["H", "8f", 0.1421, 0.1717, 0.6735], ["H", "8f", 0.1457, 0.4381, 0.7254], ["H", "8f", 0.2435, 0.3087, 0.8326], ["H", "8f", 0.2478, 0.337, 0.9256]], "relaxed_in": "r²SCAN+rVV10", "before_relaxation": {"source": "a measured one from the Crystallography Open Database", "space_group": "C2/c", "cell": {"a": 10.504, "b": 5.587, "c": 19.4, "beta": 92.56}, "sites": [["C", "8f", 0.114, 0.2489, 0.4999], ["C", "8f", 0.1341, 0.0152, 0.8867], ["C", "8f", 0.1506, 0.487, 0.1129], ["C", "8f", 0.1621, 0.1432, 0.3227], ["C", "8f", 0.179, 0.1252, 0.45], ["C", "8f", 0.1865, 0.3738, 0.5498], ["C", "8f", 0.1894, 0.3562, 0.677], ["C", "8f", 0.2421, 0.2019, 0.8832], ["H", "8f", 0.0223, 0.2454, 0.4995], ["H", "8f", 0.0429, 0.0613, 0.8869], ["H", "8f", 0.0597, 0.431, 0.1134], ["H", "8f", 0.1234, 0.0706, 0.2796], ["H", "8f", 0.1258, 0.3177, 0.3282], ["H", "8f", 0.1456, 0.1897, 0.6728], ["H", "8f", 0.1505, 0.431, 0.7204], ["H", "8f", 0.242, 0.2896, 0.837], ["H", "8f", 0.2451, 0.3139, 0.924]]}}, "notes_on_the_results": {"notes": ["Its volume ends 5% smaller than in the measured structure from which it began. The calculation leaves out thermal and zero-point expansion.", "The strongest bonds, judged by their lengths, form separate C₁₆H₁₈ groups, and the shortest contact between those is H–H at 2.18 Å. Between atoms other than H it is C–C at 3.55 Å.", "No moments survive from a start with parallel spins.", "The band gap is indirect, from a point near k = (0, 0.6, 0) to the zone-boundary point k = (1, 0, 0). The least direct gap lies at the zone-boundary point k = (1, 0, 0). Here k is in the reciprocal axes of the conventional cell."]}, "run_times": {"relaxation_and_ground_state": ["The learned potential PET-MAD, first guess at the structure, which DFT may not use (68 atoms): 38 s on 4 vCPUs (AMD EPYC).", "r²SCAN+rVV10 single point (68 atoms, 16 k-points, spin-polarised): 10 s on 16 vCPUs (Intel Xeon).", "r²SCAN+rVV10 relaxation, 2 runs (68 atoms): 25 s (16 k-points, 14 steps) and 33 s (80 k-points, 2 steps) on 16 vCPUs (Intel Xeon).", "r²SCAN+rVV10 single point with band energies, 2 runs (68 atoms, 25 k-points): 10 s (bands at 14 k-points) and 20 s (bands at 49 k-points) on 16 vCPUs (Intel Xeon).", "Together these used 29 vCPU-minutes."]}}